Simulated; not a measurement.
{"material": "amorphous B₅₅H₂₃N₁₆C₆ at 2.103 g/cm³", "family": "covalent amorphous films", "design": {"base": "B", "second": "N", "second_percent": 16, "third": "H", "third_percent": 23, "fourth": "C", "fourth_percent": 6, "packing": 82}, "nominal_atomic_percent": {"B": 55.0, "C": 6.0, "H": 23.0, "N": 16.0}, "method": "One cell of this glass, which learned potentials quenched from the melt and DFT then relaxed. One cell's values scatter about the glass's. Springs hindered gas molecules from forming while it was hot, and where there is Si they also hinder any O from bonding to C or H. The density is an input. So fast a quench leaves far more dangling bonds than a real film has, and the composition may really crystallise or unmix. VASP then calculated the cells in r²SCAN+rVV10 at one k-point, without spin. A cell counts as relaxed if no force is over 0.15 eV/Å. A learned potential proposes how the ions follow a strain or a field, and directions in which it slides are pinned. That can leave one cell's modulus a fifth too high. The moduli are Voigt's averages, an upper bound. Neighbours are counted within 0.4 Å of the sum of their covalent radii but not across four-membered rings, and their means are over the atoms other than hydrogen. The mean bond length averages each kind of bond's median, and leaves out bonds to hydrogen. The formation energy is from the elements' crystals and molecules, whose runs had their own cutoff and k-meshes, with no correction. The electrons' responses are plain r²SCAN's. The spectrum is of independent electrons on a finer mesh, with the empty bands raised by HSE06's shift. The index is at 633 nm, from ε∞ in a finite field, with that spectrum's dispersion. A defect's absorption can pull a cell's index below √ε∞.", "check_against_measurements": {"summary": "Against measurements on deposited films, at their measured densities, this method's mean error, and its root-mean-square error in a change, were: Young's modulus 15% high and 31% (9 cases, and 4 with no value); index 31% high and 76% (10 cases, and 7 with no value); dielectric constant κ 4% low and 23% (13 cases, and 1 with no value). Over amorphous materials of all sorts, they were 1% high and 2% for 50 bond lengths, and 1% high and 13% for 53 coordination numbers. The index did no better than predicting no change. No formation energy or thermal conductivity was compared.", "properties": {"Young's modulus": {"bar": "missed, with an error in a change of 31%, against a bar of 22% and 143% for predicting no change", "least_change_taken_as_resolved": "37%"}, "dielectric constant κ": {"bar": "missed, with an error in a change of 23%, against a bar of 15% and 40% for predicting no change", "least_change_taken_as_resolved": "27%"}, "mean bond length": {"bar": "missed, with an error in a change of 2.7% among films, against a bar of 2% and 22% for predicting no change", "least_change_taken_as_resolved": "4%"}, "mean coordination number": {"bar": "missed, with an error in a change of 13% (15% among films), against a bar of 10% and 69% for predicting no change", "least_change_taken_as_resolved": "17%"}}, "failed": {"refractive index": "an error in a change of 76%, against a bar of 3.5% and 18% for predicting no change"}}, "atoms_in_the_cell": {"B": 64, "C": 7, "H": 27, "N": 19}, "density_g_per_cm3": 2.103, "youngs_modulus_gpa": 217.962, "mean_coordination": 4.6, "mean_bond_length_angstrom": 1.664, "formation_energy_ev_per_atom": -0.245, "pressure_gpa": 6.404, "refractive_index": 2.615, "bulk_modulus_gpa": 146.104, "shear_modulus_gpa": 87.09, "electronic_dielectric_constant": 6.035, "hse06_gap_between_levels_at_gamma_ev": 1.64, "failures": ["It gave no ions' response. The learned potential, which proposes the ions' moves, kept sliding into other minima."], "structure_from_the_learned_potential": {"cubic_cell_side_angstrom": 9.451, "positions_angstrom": {"B": [[0.479, 5.132, 5.128], [5.548, 2.995, 7.776], [8.479, 2.293, 4.733], [0.713, 2.107, 2.508], [5.571, 1.934, 5.043], [4.887, 2.947, 3.731], [3.243, 2.569, 3.687], [7.953, 7.457, 3.614], [8.719, 2.635, 1.793], [4.157, 6.729, 7.05], [1.171, 6.895, 4.875], [1.563, 3.159, 3.638], [8.077, 8.677, 6.271], [7.624, 2.041, 3.009], [4.113, 3.005, 0.463], [5.35, 0.922, 9.155], [6.294, 3.252, 2.605], [2.389, 2.678, 2.201], [6.002, 1.681, 3.288], [5.487, 5.887, 1.493], [7.788, 5.972, 2.396], [2.306, 9.295, 3.139], [7.467, 6.418, 9.345], [4.967, 9.088, 4.102], [7.201, 4.688, 3.443], [3.969, 6.429, 3.587], [1.79, 0.968, 1.863], [0.582, 4.506, 3.564], [0.171, 9.104, 6.732], [1.227, 6.143, 3.357], [8.572, 9.009, 3.235], [6.773, 4.807, 5.142], [2.132, 2.164, 4.994], [7.203, 1.959, 5.888], [0.598, 1.857, 4.312], [8.581, 4.137, 2.704], [1.611, 8.772, 5.953], [6.274, 3.39, 6.263], [2.13, 7.944, 7.985], [0.659, 0.472, 3.222], [4.464, 0.977, 1.919], [1.665, 0.076, 7.68], [9.246, 7.098, 2.636], [8.004, 3.467, 5.966], [6.688, 0.986, 7.103], [9.311, 8.069, 8.697], [6.532, 5.936, 7.126], [6.957, 8.601, 8.604], [1.611, 0.466, 4.711], [3.451, 5.11, 1.81], [7.446, 8.704, 4.59], [0.12, 5.471, 2.16], [8.589, 0.868, 2.081], [3.695, 7.009, 5.438], [3.719, 7.143, 0.047], [4.764, 5.105, 8.734], [2.765, 7.81, 2.297], [3.209, 0.951, 4.347], [6.222, 7.387, 4.683], [5.573, 4.488, 3.605], [5.064, 3.836, 5.166], [8.137, 7.122, 5.366], [8.511, 4.125, 4.438], [7.246, 1.135, 4.419]], "C": [[3.169, 1.242, 2.67], [2.647, 6.297, 2.678], [4.752, 7.584, 4.343], [1.672, 4.222, 8.151], [5.486, 0.245, 2.734], [8.542, 2.873, 0.236], [4.558, 0.679, 5.177]], "H": [[9.148, 0.809, 8.501], [8.637, 3.928, 0.01], [1.869, 4.402, 9.201], [0.142, 7.803, 1.745], [8.827, 0.399, 6.069], [6.149, 3.459, 1.449], [2.333, 2.575, 6.081], [3.116, 9.009, 0.609], [7.359, 4.593, 8.404], [8.695, 3.699, 6.891], [0.196, 6.537, 6.687], [4.306, 0.259, 6.15], [2.391, 4.738, 7.517], [1.717, 0.621, 0.738], [6.338, 9.183, 2.311], [9.359, 2.411, 9.132], [3.533, 5.816, 4.804], [1.041, 6.289, 8.846], [1.762, 3.155, 7.966], [7.598, 2.511, 9.291], [1.269, 4.616, 5.821], [8.626, 0.437, 0.983], [4.064, 4.161, 5.696], [0.668, 4.538, 7.89], [2.21, 1.121, 7.656], [5.756, 8.677, 0.85], [0.625, 5.295, 1.103]], "N": [[5.876, 9.066, 9.384], [2.256, 7.506, 5.528], [5.771, 1.608, 7.992], [3.303, 8.093, 0.994], [3.181, 3.663, 1.352], [4.772, 3.705, 8.774], [0.998, 7.242, 8.523], [8.007, 7.742, 9.136], [6.842, 6.302, 5.695], [4.824, 5.43, 2.733], [7.066, 9.089, 7.261], [5.203, 5.867, 7.567], [9.447, 6.462, 5.689], [0.226, 9.441, 8.235], [7.53, 5.567, 8.178], [4.517, 1.606, 0.628], [3.423, 7.32, 8.104], [6.846, 6.098, 1.196], [4.332, 5.869, 0.486]]}}, "structure_relaxed_by_dft": {"cubic_cell_side_angstrom": 9.451, "positions_angstrom": {"B": [[0.555, 5.249, 5.095], [5.559, 3.001, 7.761], [8.496, 2.348, 4.763], [0.699, 2.108, 2.479], [5.567, 1.94, 5.043], [4.868, 2.955, 3.757], [3.227, 2.592, 3.681], [7.952, 7.338, 3.571], [8.681, 2.792, 1.739], [4.097, 6.647, 7.026], [1.207, 6.923, 4.93], [1.539, 3.174, 3.613], [8.155, 8.793, 6.232], [7.606, 2.186, 3.072], [4.118, 3.002, 0.425], [5.272, 0.896, 9.068], [6.217, 3.242, 2.614], [2.398, 2.713, 2.163], [6.006, 1.667, 3.313], [5.485, 5.89, 1.525], [7.822, 5.921, 2.356], [2.325, 9.329, 3.096], [7.422, 6.389, 9.346], [4.942, 9.121, 4.07], [7.222, 4.72, 3.467], [3.988, 6.451, 3.614], [1.806, 1.004, 1.826], [0.584, 4.537, 3.555], [0.143, 0.118, 6.844], [1.276, 6.144, 3.369], [8.88, 8.688, 3.313], [6.766, 4.794, 5.178], [2.122, 2.197, 4.978], [7.232, 1.988, 5.888], [0.574, 1.89, 4.306], [8.621, 4.233, 2.658], [1.572, 8.916, 5.966], [6.289, 3.418, 6.276], [2.024, 7.76, 8.031], [0.641, 0.468, 3.194], [4.438, 0.979, 1.865], [1.657, 9.35, 7.783], [9.315, 7.158, 2.537], [8.006, 3.503, 5.973], [6.706, 0.999, 7.069], [9.237, 7.979, 8.726], [6.529, 5.954, 7.145], [6.9, 8.602, 8.535], [1.561, 0.52, 4.688], [3.447, 5.136, 1.763], [7.572, 8.672, 4.518], [0.172, 5.533, 2.141], [8.7, 1.151, 2.143], [3.671, 7.043, 5.43], [3.659, 7.07, 0.025], [4.796, 5.114, 8.742], [2.757, 7.837, 2.259], [3.188, 0.957, 4.338], [6.194, 7.39, 4.778], [5.595, 4.497, 3.621], [5.085, 3.847, 5.187], [8.114, 7.112, 5.294], [8.535, 4.159, 4.43], [7.27, 1.164, 4.42]], "C": [[3.175, 1.274, 2.65], [2.679, 6.327, 2.666], [4.783, 7.619, 4.354], [1.72, 3.891, 8.154], [5.489, 0.272, 2.69], [8.456, 2.921, 0.174], [4.554, 0.684, 5.17]], "H": [[9.335, 0.685, 8.914], [8.715, 3.938, 9.337], [1.675, 4.37, 9.126], [0.166, 7.763, 1.544], [9.444, 1.285, 6.653], [6.1, 3.464, 1.459], [2.298, 2.574, 6.084], [3.076, 8.976, 0.507], [7.346, 4.56, 8.38], [8.702, 3.776, 6.884], [0.166, 6.599, 6.718], [4.312, 0.244, 6.142], [2.527, 4.312, 7.557], [1.759, 0.641, 0.709], [6.332, 9.193, 2.256], [9.131, 2.309, 9.023], [3.525, 5.856, 4.846], [0.79, 6.068, 8.629], [1.911, 2.828, 8.31], [7.437, 2.699, 9.31], [1.344, 4.752, 5.82], [8.418, 0.395, 1.262], [4.099, 4.247, 5.708], [0.787, 4.001, 7.614], [2.328, 0.886, 7.857], [5.636, 8.627, 0.734], [0.681, 5.326, 1.088]], "N": [[5.762, 9.018, 9.265], [2.24, 7.632, 5.523], [5.744, 1.598, 7.939], [3.256, 8.074, 0.933], [3.193, 3.685, 1.331], [4.802, 3.712, 8.775], [0.834, 7.062, 8.452], [7.906, 7.734, 9.115], [6.843, 6.311, 5.714], [4.845, 5.465, 2.792], [7.084, 9.082, 7.195], [5.2, 5.874, 7.559], [9.432, 6.563, 5.709], [0.225, 9.348, 8.382], [7.507, 5.546, 8.191], [4.469, 1.586, 0.567], [3.282, 7.089, 8.099], [6.839, 6.066, 1.206], [4.358, 5.86, 0.512]]}}, "run_times": ["melt and quenches on learned NEPs in LAMMPS, and an anneal on PET-MAD-S 1.6, 6 runs (117 to 122 atoms): 5,975 to 8,356 s each on 4 vCPUs (AMD EPYC).", "r²SCAN+rVV10 relaxation in VASP, 6 runs (117 to 122 atoms): 260 to 1,216 s each on 16 vCPUs (AMD EPYC, Intel Xeon).", "r²SCAN response to a field in VASP, 4 runs (117 to 119 atoms): 479 to 928 s each on 16 vCPUs (AMD EPYC, Intel Xeon).", "r²SCAN+rVV10 force constants in VASP, with no result: 446 s on 16 vCPUs (AMD EPYC).", "r²SCAN+rVV10 elastic constants in VASP, 5 runs (117 to 119 atoms): 442 to 1,769 s each on 16 vCPUs (AMD EPYC, Intel Xeon).", "HSE06 levels in VASP, 4 runs (117 to 119 atoms): 48 to 105 s each on 16 vCPUs (AMD EPYC, Intel Xeon).", "r²SCAN optical spectrum in VASP, 4 runs (117 to 119 atoms): 236 to 352 s each on 16 vCPUs (AMD EPYC, Intel Xeon).", "r²SCAN+rVV10 force constants in VASP, 3 runs (119 atoms): 477 to 796 s each on 16 vCPUs (AMD EPYC, Intel Xeon).", "r²SCAN+rVV10 elastic constants in VASP, with no result: 386 s on 16 vCPUs (Intel Xeon)."]}